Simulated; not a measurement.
{"formula": "Y2TaPd9", "space_group": "P4/mmm", "property": "core-level shift in X-ray photoemission", "of": {"line": "Y 3d", "reference": "yttrium, in space group 194"}, "method": {"name": "r²SCAN without spin–orbit coupling, with a core electron lifted to the Fermi level on one atom in a supercell of 48 atoms, and the valence electrons relaxed (ΔSCF). Our own script subtracts the reference crystal's result", "program": "VASP 6.6.1", "known_error": "In our tests on 43 lines of metals it missed the measured shifts by 0.3 eV on average, and Pd's and Pt's in intermetallics were about 0.6 too high."}, "notes": ["A positive shift is a higher binding energy than the reference's. The initial-state part is from the level's depth in the ground state, and the screening part is positive where the hole is screened less well than in the reference. Satellites, vibrations and surfaces are left out.", "The level's depth is from the crystal's own cell, and the screening part from two runs of the supercell with the same settings, with the hole and without. There the hole's atom is a species of its own, and the others may have softer PAW files.", "The reference was calculated at its measured structure."], "values": {"binding_energy_from_the_fermi_level_eV": 155.84, "binding_energy_shift_eV": 0.04, "initial_state_part_eV": -0.69, "screening_part_eV": 0.73, "counted_from": "the Fermi level", "reference_counted_from": "the Fermi level"}, "structure": {"cell": {"a": 4.032, "c": 12.148}, "sites": [["Y", "2g", 0, 0, 0.3331], ["Ta", "1a", 0, 0, 0], ["Pd", "1c", 0.5, 0.5, 0], ["Pd", "2e", 0, 0.5, 0.5], ["Pd", "2h", 0.5, 0.5, 0.3254], ["Pd", "4i", 0, 0.5, 0.1523]], "relaxed_in": "r²SCAN", "starting_structure": "a calculated one from the Alexandria database"}, "ground_state": {"method": "r²SCAN", "program": "our DFT code", "energy_above_hull_meV_per_atom": 0, "magnetic_order": "none"}, "run_times": {"this_property": ["VASP, r²SCAN ground state with its core levels, 2 runs: 54 s (2 atoms, 3,888 k-points) and 4.1 min (12 atoms, 432 k-points) on 16 vCPUs.", "VASP, r²SCAN ΔSCF core-level binding energy from a ground state and a core-hole run, 2 runs: 9.4 min (36 atoms, 3×3×3 k-mesh) and 17 min (48 atoms, 36 k-points) on 16 vCPUs (AMD EPYC).", "Together these used 8.2 vCPU-hours.", "Its runs, timed or not, include those on its reference."]}}